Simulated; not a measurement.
{"formula": "K3Zn2O4", "space_group": "C2/c", "property": "relaxed structure and formation energy", "method": {"name": "r²SCAN", "program": "dft", "known_error": "On oxides and halides in our tests, it missed measured formation enthalpies by 0.07 eV per atom and volumes by 1% on average. Its competing phases and elements may have used any of our builds. Put on one zero, their energies agreed within 0.13 meV per atom in nine of ten, but about one magnetic run in fifty ended in another state."}, "notes": ["A learned potential took the relaxation's first steps, and DFT finished it. No distortion of lower symmetry was looked for, except any that an order of spins or orbitals brings, so the crystal may be unstable against one.", "The hull is built from a list of measured and predicted phases of these elements, in the same method. Most of those were relaxed by a learned potential and then loosely by DFT, which in a few left the potential's cell as it was.", "The states at the Fermi level are averaged over about 0.1 eV.", "A label such as K1 counts that element's sites, in the structure's order.", "The formation energy is relative to bcc K, hcp Zn and O₂ molecules.", "Our list of phases has no other structure of this formula, so none was compared."], "caution": "Some of these results are doubtful; see the notes after them.", "values": {"formation_energy_eV_per_atom": -1.414, "energy_above_hull_meV_per_atom": 53, "cohesive_energy_eV_per_atom": 3.29, "band_gap_eV": 0.0, "states_at_fermi_level_per_eV_per_atom": 0.55, "unenhanced_sommerfeld_coefficient_mJ_per_K2_per_mol_of_atoms": 1.29, "density_g_per_cm3": 3.57, "volume_Å3_per_atom": 16.11, "magnetic_order": "ferromagnetic", "kind_of_order_is_decided_in_this_method": true, "net_moment_μB_per_formula_unit": 1.0, "dimensions_of_bonding": 3, "is_polar": false, "nearest_neighbours_Å": {"Zn–O": 1.93, "K–O": 2.65}, "neighbours": {"K1": "6 O (2 at 2.65, 2 at 2.75 and 2 at 2.76 Å)", "K2": "6 O at 2.70 to 2.99 Å", "Zn": "4 O at 1.93 to 1.99 Å [ZnO₄ tetrahedron, angles 95 to 118°]", "O1": "2 Zn at 1.97 and 1.99 Å (85° apart) and 5 K at 2.74 to 2.99 Å", "O2": "2 Zn at 1.93 and 1.94 Å (129° apart) and 4 K at 2.65 to 2.75 Å"}, "shortest_distances_of_other_pairs_Å": {"Zn–Zn": 2.68, "K–Zn": 3.07, "K–K": 3.09}, "lowest_mixture_of_other_formulas": [{"formula": "K2Zn3O4", "space_group": "C2/c", "share_of_atoms": 0.5, "formation_energy_eV_per_atom": -1.587, "structure_is_from": "the Materials Project"}, {"formula": "K2ZnO2", "space_group": "Ibam", "share_of_atoms": 0.278, "formation_energy_eV_per_atom": -1.481, "structure_is_from": "the Materials Project"}, {"formula": "K2O2", "space_group": "Cmce", "share_of_atoms": 0.222, "formation_energy_eV_per_atom": -1.18, "structure_is_from": "the Materials Project"}], "energy_above_that_mixture_meV_per_atom": 53}, "structure": {"cell": {"a": 11.632, "b": 8.898, "c": 5.608, "beta": 92.36}, "sites": [["K", "4e", 0, 0.1001, 0.25], ["K", "8f", 0.1152, 0.3587, 0.538], ["Zn", "8f", 0.2091, 0.1163, 0.9261], ["O", "8f", 0.1332, 0.3067, 0.0204], ["O", "8f", 0.1721, 0.0641, 0.5968]], "relaxed_in": "r²SCAN", "before_relaxation": {"source": "a calculated one from the Alexandria database", "space_group": "C2/c", "cell": {"a": 11.793, "b": 9.062, "c": 5.752, "beta": 92.44}, "sites": [["K", "4e", 0, 0.0987, 0.25], ["K", "8f", 0.1168, 0.3565, 0.5418], ["Zn", "8f", 0.2097, 0.1153, 0.9258], ["O", "8f", 0.1328, 0.3055, 0.0202], ["O", "8f", 0.1724, 0.0642, 0.5981]]}}, "notes_on_the_results": {"notes": ["Through its 4 O, Zn shares an edge with 1 Zn, and corners with 2 Zn (Zn–O–Zn 129°). That count leaves out K.", "The relaxed crystal is itself among the listed phases, one from Alexandria.", "DFT often gives a metal weak moments that the real one lacks, so this one's may not be real.", "The crystal's carriers and moments are those of holes in its anions' p bands. A functional without exact exchange spreads such holes too far, and so can a hybrid on the same symmetric structure. A real crystal would probably trap them, on single anions or in bonds between two, and not be a magnetic metal."]}, "run_times": {"relaxation_and_ground_state": ["The learned potential PET-MAD, first guess at the structure, which DFT may not use (18 atoms): 15 s on 4 vCPUs (AMD EPYC).", "r²SCAN single point (18 atoms, 30 k-points, spin-polarised): 23 s on 4 vCPUs (Intel Xeon).", "r²SCAN single point, 23 runs: from 7 s (18 atoms, 120 k-points, spin-polarised, light settings) to 91 s (36 atoms, 160 k-points, spin-polarised) on 16 vCPUs, summing to 12 min.", "r²SCAN relaxation (18 atoms, 147 k-points, spin-polarised, 5 steps): 35 s on 16 vCPUs (Intel Xeon).", "r²SCAN single point with band energies, 2 runs (18 atoms, 320 k-points, spin-polarised): 18 s (bands at 5 k-points) and 39 s (bands at 205 k-points) on 16 vCPUs.", "Together these used 3.6 vCPU-hours."]}}